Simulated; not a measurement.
{"material": "Eu on ZnTe(110)", "family": "semiconductors under one contact", "design": {"semiconductor": "ZnTe", "face": "(110)", "contact": "Eu"}, "name": "Eu on ZnTe(110)", "semiconductor": "ZnTe", "semiconductor_face": "(110)", "contact": "Eu", "contact_structure": "bcc", "contact_space_group": "Im-3m", "spin": "parallel moments", "terminating_element": null, "segregated_element": null, "method": "Periodic cells of alternating semiconductor and contact, each with two interfaces and its own orientation of the contact, which takes the strain. The learned potential PET-MAD chose each cell's endings and arrangement. Our DFT code then relaxed all but the semiconductor's middle in r²SCAN (PAW, 480 eV). A barrier joins r²SCAN's Fermi level to the bulk's HSE06 band edges through the electrostatic potential in that middle, with spin–orbit coupling in the valence edge. It and the interface energy are means of the cell's two interfaces. The interface energy is against the bulk semiconductor and the strained contact, whose strain energy is the learned potential's, at the chemical potentials given, which are in the middle of any range that is left free, and against the pure element for any added atoms. That with no reservoir has each cell at the potentials that favour it least, of those that the two crystals allow. A relaxation has settled once its forces are under 0.12 eV/Å and the next step promises under 0.03 eV, or once they are under 0.35 eV/Å and two steps have gained under 0.03 eV.", "check_against_measurements": {"summary": "The calculated electron barriers were compared with 84 published values, for cleanly laid metals and a few silicides on 16 semiconductors, and their difference between two semiconductors under one contact was 0.42 eV off (root mean square), or 0.38 eV without two partly finished cases. Diamond, SiC, GaN and ZnO were then set aside, as their barriers had been 0.6 to 1.2 eV off in separate checks of changing the contact, and on the other eleven it was 0.30 eV off, against 0.58 eV for predicting none, with barriers that were 0.16 eV too low on average, and nearly 0.4 eV on ZnS, ZnTe and CdTe. The difference between two contacts on one III–V crystal was worse than predicting none, and so was that between two nitrides or other such compounds on Si or Ge. On Ge, counting a later comparison, six of the seven contacts that were calculated under 0.35 eV measure 0.49 to 0.60. The ordered alloys, InAs, GaSb, AlSb, AlP, BP, BAs, BeTe, CdSe, the polar faces of CdS, compound contacts on any of these but Si and Ge, hole barriers, interface energies and the effect of changing the face are unchecked.", "properties": {"electron barrier": {"bar": "missed, with an error in a change of 0.42 eV, against a bar of 0.40 and 1.50 for predicting no change, once two partly finished cases are counted", "least_change_taken_as_resolved": "0.45 eV"}}, "failed": {"a barrier's change between two contacts on one III–V crystal": "an error in a change of 0.22 eV, against a bar of 0.40 and 0.17 for predicting no change", "a barrier's change between two nitrides or other such compounds on Si or Ge": "an error in a change of 0.36 eV, against a bar of 0.40 and 0.26 for predicting no change"}}, "notes": ["every interface is clean and at 0 K; the search lets the outer 3 to 4 Å of each crystal mix, which for a reactive metal can take up most or all of the contact, as that may be only 11 Å thick", "the search is short and can miss the lowest arrangement, and the barriers have no image lowering or band bending", "the k-mesh is shifted to leave out the zone's centre, so states at a band's very edge aren't sampled; a negative barrier means that the Fermi level lies in the band, and its size is rough", "VASP supplied the band edges' small steps from the k-mesh to the true extrema, and the spin–orbit shift", "the learned potential was given Sr in place of Eu", "the learned potential has no spin; in r²SCAN the moments were set parallel and no other order was tried, though the real crystal may be antiferromagnetic or nonmagnetic"], "caution": "Some of these results are doubtful; see the notes after them.", "electron_barrier_eV": 0.78, "hole_barrier_eV": 1.18, "hse06_band_gap_eV": 1.96, "interface_energy_J_per_m2": -4.05, "interface_energy_with_no_reservoir_J_per_m2": -3.65, "values_are": "means over the cells", "cells_without_a_result": 0, "barrier_standard_error_eV": 0.15, "barrier_standard_error_is": "from these cells' scatter", "chemical_potentials_against_the_elements_eV": {"Zn": -0.57, "Te": -0.57, "Eu": 0.0}, "cells": [{"contact_face": "(100)", "contact_strains_percent": [3.1, -2.8], "area_angstrom2": 79.3, "formula": "Eu24Te44Zn39", "electron_barrier_eV": 0.94, "hole_barrier_eV": 1.02, "interface_energy_J_per_m2": -4.08, "depth_of_the_deepest_atom_whose_bonding_differs_from_the_bulks_angstrom": 4.3, "k_mesh": [4, 2, 1], "largest_force_eV_per_angstrom": 0.043, "relaxation_settled": true, "thickest_mixed_layer_angstrom": 10.5, "contact_atoms": 24, "contact_atoms_over_3.6_angstrom_from_the_semiconductors": 0, "structure_from_the_learned_potential": {"lattice_angstrom": [[0.0, 6.115, 0.0], [-12.971, 0.0, 0.0], [2.442, -3.807, 42.591]], "species": ["Te", "Te", "Te", "Zn", "Zn", "Te", "Te", "Zn", "Eu", "Eu", "Eu", "Zn", "Te", "Te", "Te", "Eu", "Eu", "Eu", "Zn", "Zn", "Te", "Eu", "Te", "Zn", "Eu", "Zn", "Zn", "Te", "Zn", "Zn", "Te", "Te", "Te", "Te", "Te", "Zn", "Zn", "Zn", "Te", "Te", "Te", "Zn", "Zn", "Zn", "Te", "Te", "Te", "Zn", "Zn", "Zn", "Te", "Te", "Te", "Zn", "Zn", "Zn", "Te", "Te", "Te", "Zn", "Zn", "Zn", "Te", "Te", "Te", "Zn", "Zn", "Zn", "Te", "Zn", "Zn", "Zn", "Te", "Te", "Zn", "Te", "Te", "Te", "Eu", "Zn", "Zn", "Zn", "Eu", "Eu", "Zn", "Eu", "Te", "Te", "Eu", "Te", "Eu", "Eu", "Eu", "Te", "Te", "Te", "Zn", "Zn", "Eu", "Eu", "Eu", "Eu", "Te", "Eu", "Eu", "Eu", "Eu"], "cartesian_positions_angstrom": [[-3.295, 3.786, -20.869], [-9.863, 2.996, -19.918], [-0.014, 0.38, -19.26], [-6.171, 1.594, -17.633], [-6.129, 4.108, -17.636], [-1.29, 3.48, -16.279], [-10.014, 5.534, -15.809], [-4.686, 6.02, -16.483], [-0.179, 0.474, -15.91], [-4.399, 3.006, -15.219], [-8.764, 2.545, -15.598], [-7.091, -0.248, -16.14], [-2.966, 0.227, -14.01], [-11.316, 2.124, -13.058], [-6.974, 3.019, -12.849], [-10.325, 5.192, -12.59], [-1.294, 3.639, -12.797], [-5.918, 6.122, -12.633], [-3.216, 1.488, -11.376], [-0.901, 0.798, -10.859], [-8.211, 5.347, -10.074], [-9.389, 2.309, -10.23], [-12.6, 4.709, -9.976], [-3.413, 5.615, -9.957], [-5.376, 3.336, -9.79], [-2.19, 3.263, -9.818], [-4.304, 5.972, -7.668], [-2.13, 1.578, -7.644], [-12.944, 6.07, -7.59], [-8.707, 0.057, -7.477], [-10.864, 1.561, -7.547], [-6.498, 1.503, -7.504], [0.0, 4.586, -5.405], [-8.647, 4.586, -5.405], [-4.324, 4.586, -5.405], [-10.809, 3.057, -5.405], [-6.486, 3.057, -5.405], [-2.162, 3.057, -5.405], [-10.809, 1.529, -3.243], [-6.486, 1.529, -3.243], [-2.162, 1.529, -3.243], [-8.647, 0.0, -3.243], [-4.324, 0.0, -3.243], [0.0, 0.0, -3.243], [-8.647, 4.586, -1.081], [-4.324, 4.586, -1.081], [0.0, 4.586, -1.081], [-6.486, 3.057, -1.081], [-2.162, 3.057, -1.081], [-10.809, 3.057, -1.081], [-6.486, 1.529, 1.081], [-2.162, 1.529, 1.081], [-10.809, 1.529, 1.081], [-4.324, 0.0, 1.081], [0.0, 0.0, 1.081], [-8.647, 0.0, 1.081], [-4.324, 4.586, 3.243], [0.0, 4.586, 3.243], [-8.647, 4.586, 3.243], [-2.162, 3.057, 3.243], [-10.809, 3.057, 3.243], [-6.486, 3.057, 3.243], [-2.162, 1.529, 5.405], [-10.809, 1.529, 5.405], [-6.486, 1.529, 5.405], [0.0, 0.0, 5.405], [-8.647, 0.0, 5.405], [-4.324, 0.0, 5.405], [-4.36, 4.576, 7.506], [-6.523, 3.075, 7.533], [-2.198, 3.058, 7.481], [-10.767, 3.191, 7.47], [-0.034, 4.67, 7.618], [-8.624, 4.673, 7.678], [0.198, 6.042, 9.94], [-2.026, 1.669, 9.918], [-10.919, 1.922, 9.829], [-6.132, 1.501, 9.705], [-2.842, 4.725, 10.244], [-7.434, 3.046, 11.257], [-11.864, 4.57, 11.698], [-9.777, 3.288, 11.998], [-8.676, -0.134, 10.78], [0.076, 1.715, 12.6], [-0.982, 4.927, 12.836], [-4.278, 1.515, 12.414], [-5.276, 4.594, 12.566], [-9.742, 1.208, 14.011], [-11.335, 4.528, 14.745], [-0.401, 2.491, 16.328], [-3.109, -1.536, 15.288], [-7.422, 3.399, 14.619], [-10.379, 1.496, 17.266], [-4.874, 1.616, 15.754], [-9.084, 4.483, 17.342], [-3.175, -1.177, 18.516], [-9.538, 0.17, 19.915], [-11.716, 1.538, 20.156], [-8.66, 3.127, 20.596], [-6.312, 0.184, 18.353], [-2.414, 1.836, 19.058], [-12.663, -1.48, 19.003], [-5.217, 2.169, 20.765], [-10.691, -0.352, 23.2], [-6.548, -3.953, 23.753], [-4.184, -0.901, 21.767], [-0.896, -3.193, 23.321]]}, "structure_relaxed_in_r2scan": {"lattice_angstrom": [[0.0, 6.115, 0.0], [-12.971, 0.0, 0.0], [2.43, -3.895, 41.852]], "species": ["Te", "Te", "Te", "Zn", "Zn", "Te", "Te", "Zn", "Eu", "Eu", "Eu", "Zn", "Te", "Te", "Te", "Eu", "Eu", "Eu", "Zn", "Zn", "Te", "Eu", "Te", "Zn", "Eu", "Zn", "Zn", "Te", "Zn", "Zn", "Te", "Te", "Te", "Te", "Te", "Zn", "Zn", "Zn", "Te", "Te", "Te", "Zn", "Zn", "Zn", "Te", "Te", "Te", "Zn", "Zn", "Zn", "Te", "Te", "Te", "Zn", "Zn", "Zn", "Te", "Te", "Te", "Zn", "Zn", "Zn", "Te", "Te", "Te", "Zn", "Zn", "Zn", "Te", "Zn", "Zn", "Zn", "Te", "Te", "Zn", "Te", "Te", "Te", "Eu", "Zn", "Zn", "Zn", "Eu", "Eu", "Zn", "Eu", "Te", "Te", "Eu", "Te", "Eu", "Eu", "Eu", "Te", "Te", "Te", "Zn", "Zn", "Eu", "Eu", "Eu", "Eu", "Te", "Eu", "Eu", "Eu", "Eu"], "cartesian_positions_angstrom": [[-3.357, 3.848, -20.31], [-9.765, 2.81, -18.896], [-0.109, 0.399, -19.099], [-6.005, 1.584, -17.453], [-5.973, 4.15, -17.428], [-1.065, 3.508, -16.032], [-9.723, 5.706, -15.364], [-4.55, 5.957, -16.243], [0.052, 0.495, -15.746], [-4.292, 2.91, -15.184], [-8.425, 2.705, -15.716], [-6.912, -0.233, -15.874], [-2.732, 0.307, -13.923], [-11.469, 1.98, -12.618], [-6.815, 2.809, -12.787], [-10.48, 5.039, -12.318], [-1.372, 3.644, -12.765], [-5.781, 5.929, -12.741], [-3.155, 1.333, -11.389], [-0.651, 1.109, -10.976], [-8.157, 5.168, -10.05], [-9.105, 2.113, -10.165], [-12.826, 4.856, -9.979], [-3.45, 5.452, -9.966], [-5.334, 3.188, -9.849], [-2.145, 3.12, -9.873], [-4.422, 5.821, -7.775], [-2.263, 1.598, -7.629], [-13.059, 6.16, -7.57], [-8.753, 0.022, -7.499], [-10.893, 1.576, -7.596], [-6.56, 1.511, -7.521], [0.0, 4.586, -5.405], [-8.647, 4.586, -5.405], [-4.324, 4.586, -5.405], [-10.809, 3.057, -5.405], [-6.486, 3.057, -5.405], [-2.162, 3.057, -5.405], [-10.809, 1.529, -3.243], [-6.486, 1.529, -3.243], [-2.162, 1.529, -3.243], [-8.647, 0.0, -3.243], [-4.324, 0.0, -3.243], [0.0, 0.0, -3.243], [-8.647, 4.586, -1.081], [-4.324, 4.586, -1.081], [0.0, 4.586, -1.081], [-6.486, 3.057, -1.081], [-2.162, 3.057, -1.081], [-10.809, 3.057, -1.081], [-6.486, 1.529, 1.081], [-2.162, 1.529, 1.081], [-10.809, 1.529, 1.081], [-4.324, 0.0, 1.081], [0.0, 0.0, 1.081], [-8.647, 0.0, 1.081], [-4.324, 4.586, 3.243], [0.0, 4.586, 3.243], [-8.647, 4.586, 3.243], [-2.162, 3.057, 3.243], [-10.809, 3.057, 3.243], [-6.486, 3.057, 3.243], [-2.162, 1.529, 5.405], [-10.809, 1.529, 5.405], [-6.486, 1.529, 5.405], [0.0, 0.0, 5.405], [-8.647, 0.0, 5.405], [-4.324, 0.0, 5.405], [-4.322, 4.63, 7.626], [-6.487, 3.098, 7.569], [-2.24, 3.036, 7.491], [-10.755, 3.224, 7.443], [-0.037, 4.654, 7.585], [-8.62, 4.699, 7.68], [0.367, 6.055, 9.88], [-2.042, 1.556, 9.875], [-10.946, 2.061, 9.846], [-6.22, 1.442, 9.661], [-2.484, 4.619, 10.328], [-7.397, 3.109, 11.233], [-11.964, 4.428, 11.622], [-9.745, 3.381, 12.002], [-8.81, -0.032, 10.788], [0.018, 1.59, 12.615], [-1.008, 4.775, 12.997], [-4.274, 1.482, 12.273], [-5.164, 4.557, 12.388], [-9.777, 1.29, 13.943], [-11.284, 4.556, 14.586], [-0.414, 2.652, 16.176], [-3.194, -1.6, 15.17], [-7.416, 3.462, 14.419], [-10.458, 1.568, 17.142], [-4.954, 1.629, 15.542], [-9.057, 4.536, 17.102], [-3.254, -1.141, 18.347], [-9.629, 0.271, 19.768], [-11.891, 1.679, 19.978], [-8.616, 3.335, 20.266], [-6.352, 0.234, 18.087], [-2.323, 1.864, 18.809], [-12.72, -1.459, 18.868], [-5.29, 2.146, 20.407], [-10.655, -0.417, 22.767], [-6.393, -4.152, 23.406], [-4.264, -0.958, 21.544], [-0.954, -3.179, 22.799]]}}, {"contact_face": "(110)", "contact_strains_percent": [-2.8, -2.8], "area_angstrom2": 52.9, "formula": "Eu21Te31Zn25", "electron_barrier_eV": 0.63, "hole_barrier_eV": 1.33, "interface_energy_J_per_m2": -4.02, "rough_electron_barriers_at_the_semiconductors_upper_and_lower_faces_from_the_field_in_its_middle_eV": [0.83, 0.43], "k_mesh": [4, 4, 1], "largest_force_eV_per_angstrom": 0.082, "relaxation_settled": true, "thickest_mixed_layer_angstrom": 7.0, "contact_atoms": 21, "contact_atoms_over_3.6_angstrom_from_the_semiconductors": 4, "structure_from_the_learned_potential": {"lattice_angstrom": [[4.324, 6.115, 0.0], [-4.324, 6.115, 0.0], [0.525, 0.194, 48.493]], "species": ["Te", "Te", "Eu", "Eu", "Eu", "Te", "Te", "Zn", "Zn", "Eu", "Zn", "Te", "Eu", "Zn", "Te", "Te", "Zn", "Zn", "Te", "Te", "Zn", "Te", "Te", "Zn", "Zn", "Te", "Te", "Zn", "Zn", "Te", "Te", "Zn", "Zn", "Te", "Te", "Zn", "Zn", "Te", "Te", "Zn", "Zn", "Te", "Te", "Zn", "Zn", "Te", "Zn", "Zn", "Te", "Te", "Zn", "Te", "Zn", "Zn", "Eu", "Eu", "Zn", "Te", "Te", "Te", "Eu", "Eu", "Te", "Te", "Te", "Eu", "Eu", "Eu", "Eu", "Eu", "Eu", "Eu", "Eu", "Eu", "Eu", "Eu", "Eu"], "cartesian_positions_angstrom": [[0.725, 8.348, -18.663], [0.663, 2.199, -18.655], [-1.403, 4.208, -16.767], [2.814, 6.582, -16.707], [-1.516, 8.428, -16.115], [0.331, 10.827, -14.823], [0.194, 6.15, -14.581], [1.897, 8.525, -14.399], [0.055, 2.444, -14.407], [2.431, 4.887, -12.488], [1.138, 2.12, -12.197], [2.758, 8.021, -11.847], [-0.292, 7.437, -11.364], [1.879, 2.86, -9.886], [-0.042, 10.614, -9.846], [0.059, 4.778, -9.681], [-2.079, 3.26, -9.578], [-0.018, 12.131, -7.612], [-2.216, 7.627, -7.606], [2.217, 7.666, -7.572], [0.023, 6.21, -7.451], [0.0, 10.701, -5.405], [0.0, 4.586, -5.405], [2.162, 3.057, -5.405], [-2.162, 3.057, -5.405], [-2.162, 7.643, -3.243], [2.162, 7.643, -3.243], [-4.324, 6.115, -3.243], [0.0, 6.115, -3.243], [0.0, 10.701, -1.081], [0.0, 4.586, -1.081], [-2.162, 9.172, -1.081], [-2.162, 3.057, -1.081], [-2.162, 7.643, 1.081], [2.162, 7.643, 1.081], [-4.324, 6.115, 1.081], [0.0, 6.115, 1.081], [0.0, 10.701, 3.243], [0.0, 4.586, 3.243], [-2.162, 9.172, 3.243], [-2.162, 3.057, 3.243], [-2.162, 7.643, 5.405], [2.162, 7.643, 5.405], [-4.324, 6.115, 5.405], [0.0, 6.115, 5.405], [-0.032, 4.529, 7.504], [-2.109, 9.253, 7.477], [2.139, 9.076, 7.596], [0.059, 10.735, 7.656], [2.162, 7.551, 9.784], [-0.566, 5.592, 9.801], [-2.186, 7.861, 9.745], [-4.313, 6.034, 9.933], [-2.355, 5.093, 11.413], [0.095, 7.647, 12.159], [0.084, 3.091, 11.868], [-0.37, 11.517, 12.456], [-1.446, 1.298, 14.09], [-1.468, 5.423, 14.11], [-1.541, 9.594, 14.065], [0.117, 7.468, 16.145], [-4.153, 5.422, 16.121], [1.737, 9.526, 18.152], [-2.592, 7.445, 18.156], [1.656, 5.427, 18.143], [0.12, 3.389, 16.124], [3.333, 7.426, 20.025], [3.324, -0.687, 20.294], [3.338, 3.429, 20.019], [1.227, 8.547, 23.394], [-0.938, 5.495, 24.684], [3.368, 5.452, 24.584], [1.208, 2.398, 23.38], [3.386, 2.41, 27.238], [1.214, -0.652, 28.356], [1.239, 5.48, 28.339], [-0.938, 2.412, 27.183]]}, "structure_relaxed_in_r2scan": {"lattice_angstrom": [[4.324, 6.115, 0.0], [-4.324, 6.115, 0.0], [0.45, 0.348, 47.485]], "species": ["Te", "Te", "Eu", "Eu", "Eu", "Te", "Te", "Zn", "Zn", "Eu", "Zn", "Te", "Eu", "Zn", "Te", "Te", "Zn", "Zn", "Te", "Te", "Zn", "Te", "Te", "Zn", "Zn", "Te", "Te", "Zn", "Zn", "Te", "Te", "Zn", "Zn", "Te", "Te", "Zn", "Zn", "Te", "Te", "Zn", "Zn", "Te", "Te", "Zn", "Zn", "Te", "Zn", "Zn", "Te", "Te", "Zn", "Te", "Zn", "Zn", "Eu", "Eu", "Zn", "Te", "Te", "Te", "Eu", "Eu", "Te", "Te", "Te", "Eu", "Eu", "Eu", "Eu", "Eu", "Eu", "Eu", "Eu", "Eu", "Eu", "Eu", "Eu"], "cartesian_positions_angstrom": [[0.771, 8.283, -18.465], [0.66, 1.96, -18.458], [-1.222, 4.15, -16.699], [2.714, 6.438, -16.636], [-1.481, 8.516, -16.108], [0.402, 10.844, -14.756], [0.139, 6.237, -14.452], [1.86, 8.482, -14.414], [0.094, 2.451, -14.416], [2.405, 4.847, -12.563], [1.128, 2.095, -12.154], [2.787, 7.966, -11.843], [-0.29, 7.474, -11.447], [1.909, 2.91, -9.873], [-0.058, 10.628, -9.867], [0.019, 4.805, -9.732], [-2.103, 3.238, -9.628], [-0.022, 12.135, -7.631], [-2.222, 7.64, -7.594], [2.204, 7.674, -7.574], [0.008, 6.197, -7.5], [0.0, 10.701, -5.405], [0.0, 4.586, -5.405], [2.162, 3.057, -5.405], [-2.162, 3.057, -5.405], [-2.162, 7.643, -3.243], [2.162, 7.643, -3.243], [-4.324, 6.115, -3.243], [0.0, 6.115, -3.243], [0.0, 10.701, -1.081], [0.0, 4.586, -1.081], [-2.162, 9.172, -1.081], [-2.162, 3.057, -1.081], [-2.162, 7.643, 1.081], [2.162, 7.643, 1.081], [-4.324, 6.115, 1.081], [0.0, 6.115, 1.081], [0.0, 10.701, 3.243], [0.0, 4.586, 3.243], [-2.162, 9.172, 3.243], [-2.162, 3.057, 3.243], [-2.162, 7.643, 5.405], [2.162, 7.643, 5.405], [-4.324, 6.115, 5.405], [0.0, 6.115, 5.405], [-0.028, 4.55, 7.527], [-2.123, 9.226, 7.557], [2.146, 9.096, 7.622], [0.047, 10.743, 7.683], [2.183, 7.565, 9.794], [-0.455, 5.57, 9.921], [-2.155, 7.83, 9.829], [-4.283, 6.075, 10.011], [-2.365, 4.953, 11.498], [0.139, 7.647, 12.216], [0.039, 3.058, 11.932], [-0.413, 11.561, 12.493], [-1.482, 1.358, 14.18], [-1.422, 5.473, 14.159], [-1.52, 9.617, 14.07], [0.125, 7.524, 16.208], [-4.133, 5.459, 16.118], [1.737, 9.584, 18.148], [-2.59, 7.48, 18.118], [1.707, 5.466, 18.14], [0.13, 3.44, 16.16], [3.344, 7.51, 20.0], [3.39, -0.638, 20.237], [3.334, 3.416, 20.008], [1.164, 8.516, 23.244], [-0.977, 5.476, 24.309], [3.295, 5.453, 24.106], [1.155, 2.412, 23.244], [3.338, 2.391, 26.637], [1.135, -0.66, 27.625], [1.246, 5.441, 27.721], [-0.986, 2.389, 26.564]]}}], "notes_on_the_results": {"notes": ["in cells 1 and 2 the two interfaces together are rich in the semiconductor's anions, as the search could choose among a face's endings and add atoms; a real contact with fewer to draw on could have another barrier", "in cell 1 none of the contact's atoms is clear of the semiconductor's, so the Fermi level is the reacted layer's, which needn't be a metal", "in all of its cells the two crystals have mixed, so the interface isn't abrupt: the barrier there is that of the mixed layer found, and not of the contact's own crystal and face, and the interface energy includes the heat of that reaction, as far as this thin cell and short search let it go", "the search could add or remove atoms at the chemical potentials given, as if from a reservoir, and the interface energy includes what that gained; had the two crystals been their only source, with pure elements left over, the same cells would give −3.65 J/m², or less if those elements reacted in turn", "in cell 1 the thin contact has sheared, changed its structure or lost its order, as most atoms in its middle have left its crystal's sites, and the interface energy includes what that gained", "the learned potential has this contact's own cell up to 8% from r²SCAN's, so its choice of cells, and the strain energy that the interface energy rests on, are less sure", "the calculated gap is 0.2 to 0.4 eV narrower than the measured one"]}, "run_times": ["structure search with the learned potential PET-MAD, 3 runs (77 to 107 atoms): 365 to 536 s each on 16 vCPUs (AMD EPYC, Intel Xeon).", "r²SCAN relaxation in our DFT code, 2 runs (77 to 107 atoms): 657 to 907 s each on 16 vCPUs (AMD EPYC).", "r²SCAN single point in our DFT code (107 atoms): 11,656 s on 16 vCPUs (AMD EPYC).", "r²SCAN single point in our DFT code (77 atoms): 542 s on 16 vCPUs (AMD EPYC)."]}